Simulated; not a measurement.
{"formula": "MgCd7O8", "space_group": "P3m1", "property": "point defect", "of": {"defect": "F on O's site", "site": ["O", "1b", "1/3", "2/3", 0.8873]}, "method": {"name": "r²SCAN supercell at one k-point, searched from several starting structures in PBEsol, relaxed in VASP, given its energies by single points in our DFT code, corrected for its size, and set against HSE06's band edges", "program": "VASP 6.6.1 for the supercells' structures, with our DFT code for their energies, our DFT code for the band edges and the permittivity, and pydefect 0.10.1 for the correction", "known_error": "Twenty donors' levels were 0.15 eV from measured ones on average, but the seven deeper than 0.1 eV were 0.4 off and the worst 1.4; formation energies were 0.5 eV off for Schottky and Frenkel pairs, nearly all in halides, and a like calculation of neutral oxygen vacancies was 0.8 eV off. All those tests but the oxygen vacancies' had VASP's energies for the supercells, and not our DFT code's. The cells weren't relaxed again in our DFT code, which would usually change the energies only slightly."}, "notes": ["Only the nearest neighbours are listed, so longer bonds may be left out.", "The remaining notes are on the crystal's structure and ground state.", "The gap of an oxide of Zn, Cd, In or tetravalent Sn in r²SCAN is often half the real one."], "caution": "Some of these results are doubtful; see the notes after them.", "structure": {"cell": {"a": 7.184, "c": 5.597}, "sites": [["Mg", "1a", 0, 0, 0], ["Cd", "1b", "1/3", "2/3", 0.4919], ["Cd", "3d", 0.5026, 0.4974, 0.9916], ["Cd", "3d", 0.8376, 0.1624, 0.498], ["O", "1a", 0, 0, 0.3512], ["O", "1b", "1/3", "2/3", 0.8873], ["O", "3d", 0.5019, 0.4981, 0.3877], ["O", "3d", 0.8464, 0.1536, 0.8947]], "relaxed_in": "r²SCAN", "starting_structure": "a calculated one, made by putting other elements into a structure from the Materials Project or the Crystallography Open Database and relaxing it with the learned potential PET-OMat"}, "values": {"host_band_gap_eV": 1.46, "stable_charges": [1, 0], "further_charges_may_be_stable": true, "transition_levels": [{"charges": "+1/0", "above_valence_band_eV": 1.44, "below_conduction_band_eV": 0.02, "kind": "shallow donor"}], "formation_energy_with_fermi_level_at_valence_band_top_eV": {"+1": -1.73, "0": -0.29}, "formation_energy_with_fermi_level_in_mid_gap_eV": -1.0, "growth_for_these_energies": {"favours_the_defect": "most", "chemical_potentials_from_elements_at_0_K_eV": {"F": -4.04, "O": -2.51}, "in_equilibrium_with": ["the phases into which the crystal would decompose, in its place", "elemental Cd", "solid CdO from the Materials Project", "solid MgO from the Materials Project", "solid MgF₂ from the Materials Project"]}}, "ground_state": {"method": "r²SCAN", "program": "our DFT code", "energy_above_hull_meV_per_atom": 89, "magnetic_order": "none"}, "notes_on_the_results": {"notes": ["Its formation energy is below zero at every Fermi level, so either the crystal takes up this defect in bulk, or a competing phase that would limit it isn't listed.", "Charges from +1 to −1 were calculated, in a supercell of 96 atoms whose images lie 11.2 Å apart. There, at one mean-value k-point, away from Γ, VASP relaxed twelve defect structures with PBEsol, and then, with r²SCAN, the best at each charge that the defect held. A relaxation stops, often at its first step in the second functional, once it is predicted to gain under 4 meV more in the first or 8 meV in the second, and that gain is counted. One that runs out of steps may have up to 50 meV left. The size correction (after Kumagai and Oba) uses a static permittivity of 9.7 to 11.0 by axis, from our DFT code's perturbation theory with r²SCAN. That functional gives this crystal a direct gap of only 0.51 eV, so the permittivity is a rough one, from a coarse k-mesh that avoids the points of high symmetry. Of three sites it is on the one that is lowest at a charge of +1, by 0.07 and 0.09 eV in PBEsol. Its other charges were started only there, and on another site its levels may differ. Of the four sites that O has, only three were calculated.", "Aligned by the mean electrostatic potential, HSE06's valence-band top lies 0.67 eV below r²SCAN's, and its conduction-band bottom 0.30 eV above r²SCAN's, whose gap is 0.49 eV with the supercell's settings. Unless it is said below, a deep level stays put while those edges move, so its depth changes by that edge's shift.", "The formation energies and levels are from single points in our DFT code with r²SCAN, at the same k-point, on the structures that VASP relaxed: the perfect cell's and the defect's at a charge of +1. The elements' energies are our DFT code's too, as the chemical potentials are. The structures, the spins, the orbitals that decide which states count and the band masses are VASP's. So are r²SCAN's own gap and band edges above.", "The level (+1/0) is shallow: no deeper state of its electron was found by a search that began in PBEsol, and a hydrogen-like model with a calculated band mass of 0.15 free-electron masses binds it by roughly 0.02 eV.", "At a charge of +1, it has 4 Cd at 2.35 to 2.39 Å, where O had 4 Cd at 2.19 to 2.21 Å.", "These energies put the crystal 89 meV per atom above its competing phases of other formulas, so it is taken as level with them, which narrows the chemical potentials' range or fixes them.", "At a charge of −1 the extra electrons spread widely from each of the search's usual starting structures that settled in PBEsol, whose conduction band lies too low. So four distorted starting structures were relaxed again at a k-point where that band lies 0.93 eV higher. None gave a settled structure with those electrons localised in the gap. A DX centre isn't ruled out.", "F₂ and O₂ are taken as no richer than at 1000 K and 1 bar, and all else is at 0 K. No growth is in equilibrium with so unstable a crystal. Its own atoms' chemical potentials are on average 0.09 eV higher than those that are used, and one element's may be many times that, which would shift the formation energies, but not the levels."]}, "run_times": {"this_property": ["Our DFT code, r²SCAN single point (16 atoms, 48 k-points): 10 s on 4 vCPUs (Intel Xeon).", "Our DFT code, HSE06 single point (16 atoms, 80 k-points): 66 s on 16 vCPUs (AMD EPYC).", "Our DFT code, r²SCAN single point with band energies (16 atoms, 96 k-points, bands at 4 k-points): 20 s on 4 vCPUs (AMD EPYC).", "Our DFT code, r²SCAN DFPT permittivity and Born charges with their ground state (16 atoms, 36 k-points): 3.5 min on 16 vCPUs (AMD EPYC).", "Our DFT code, r²SCAN DFPT Γ-point phonons with their ground state (16 atoms, 36 k-points): 27 min on 16 vCPUs (AMD EPYC).", "pydefect, finite-size charge corrections, 11 runs: 2 to 3 s each on 4 vCPUs (AMD EPYC), summing to 30 s.", "Our DFT code, r²SCAN single point, 2 runs (96 atoms, 1 k-point): 66 s and 1.7 min (charged cell) on 4 vCPUs (Intel Xeon).", "Its runs, timed or not, include those on the perfect crystal, and any on an element, but not those behind its hull of competing phases."]}}